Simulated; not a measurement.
{"formula": "LuNpO4", "space_group": "P4/mmm", "property": "magnetic ordering temperature, exchange couplings and magnons", "method": {"name": "r²SCAN+U (U = 1 eV on Np) fit to collinear orders' energies, with a classical Monte Carlo", "program": "The DFT code and UppASD 6.0.2", "known_error": "Our tests had too few crystals with such spins to give its error."}, "notes": ["These values belong to the calculated collinear order, which may well not be the real one, and another order would have others.", "The couplings are from the energies of collinear orders, with the relaxed crystal held. 18 runs were made, in cells of up to 24 atoms. The k-meshes have 60 to 147 points.", "The Curie–Weiss temperature is much rougher than an ordering temperature, and can have the wrong sign where couplings compete.", "With the same couplings, quantum spins S would have mean-field and Curie–Weiss temperatures (S + 1)/S times as large as these classical ones.", "With a U the couplings and magnons may still be too strong. Classical spins order too low, which can hide that in the temperature.", "The remaining notes are on the crystal's structure and ground state.", "The ground state's moments on neptunium are the spins alone, without the orbital moments that spin–orbit coupling brings. The real moments on neptunium, and their order, may be quite different, or they may vanish.", "With spin–orbit coupling a gap in r²SCAN+U is usually too narrow, so it needn't be nearer the real one than the gap without.", "r²SCAN+U can choose the wrong magnetic order, or give one to a crystal that really has none."], "caution": "Some of these results are doubtful; see the notes after them.", "values": {"curie_temperature_K": null}, "structure": {"cell": {"a": 3.734, "c": 5.273}, "sites": [["Lu", "1a", 0, 0, 0], ["Np", "1d", 0.5, 0.5, 0.5], ["O", "4i", 0, 0.5, 0.2578]], "relaxed_in": "r²SCAN+U (U = 1 eV on Np)", "starting_structure": "a calculated one, made by putting other elements into a structure from the Materials Project or the Crystallography Open Database and relaxing it with the learned potential PET-OMat"}, "ground_state": {"method": "r²SCAN+U", "program": "dft", "energy_above_hull_meV_per_atom": 51, "magnetic_order": "ferromagnetic", "kind_of_order_is_decided_in_this_method": false}, "notes_on_the_results": {"notes": ["Because of the f moments of Np, none of the figures below is given as a value.", "They are fitted to E = −Σ J e·e over pairs of unit vectors, so a positive J favours parallel spins. There are 6 couplings, out to 7.5 Å, which take in those of longer bonds. The fit misses the energies by 0.03 meV per spin, where those energies span 43 meV per spin. The spins are Np 2.0 μB, by the orders' net moments. Spin–orbit coupling is left out, and the functional describes the f moments of Np badly, so what follows may be far from the truth.", "The chief couplings in meV, each with the first atom's number of such neighbours: Np–Np +10.8 (4 at 3.73 Å), −0.19 (4 at 5.28 Å), −0.05 (2 at 5.28 Å), +0.02 (8 at 6.46 Å), +0.6 (4 at 7.46 Å), +0.03 (8 at 7.46 Å).", "All of one atom's couplings add up to: Np +45.1 meV.", "In the model this order is stable against every small turn, so no spiral, canting or other order lies lower.", "In a classical Monte Carlo (UppASD) it orders at 92 K, against 174 K in mean field. In one direction its order has next to no stiffness, since its layers or chains are hardly coupled or since couplings cancel, and a lone layer or chain of such spins never quite orders. So the Monte Carlo's figure is only an estimate: the temperature at which the order spreads across the finite sample that was simulated, or across one of its layers. Whether and where the real crystal orders would depend on its anisotropy and on quantum fluctuations, which are left out. The Curie–Weiss temperature is +174 K for these classical spins.", "Magnons, by UppASD's linear spin-wave theory without anisotropy: their band is 87 meV wide, and the stiffness D of ħω = Dq² is 50 meV Å², the geometric mean of three principal values that run from 3.8 to 180. That is an exchange stiffness A of 0.54 pJ/m.", "The remaining notes are on the crystal's structure and ground state.", "The crystal lies 51 meV per atom above another structure of this formula, one built by analogy with a form of TlNpO₄, in space group C2/c.", "The magnetic order is undecided, since the lowest states are too close to rank with confidence.", "The gap depends on the order: in r²SCAN+U and on the same k-points, another state, with opposed spins and no net moment, has a gap that is 0.06 eV wider."]}, "run_times": {"this_property": ["r²SCAN+U single point, 12 runs (spin-polarised): from 11 s (12 atoms, 147 k-points) to 4.2 min (24 atoms, 60 k-points) on 4 vCPUs, summing to 14 min.", "r²SCAN+U single point, 6 runs (24 atoms, 64 k-points, spin-polarised): 33 to 79 s each on 16 vCPUs (Intel Xeon), summing to 6.0 min.", "UppASD, classical Heisenberg Monte Carlo temperature scan with the model's ground state and spin waves (1 spin and 15 couplings per cell, supercells of some thousands of spins): 28 s on 16 vCPUs (AMD EPYC).", "Together these used 2.7 vCPU-hours."]}}